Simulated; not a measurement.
{"formula": "Bi3MgZn2O8", "space_group": "P-1", "property": "electric field gradients and quadrupole couplings", "method": {"name": "r²SCAN", "program": "dft", "known_error": "In our tests on 74 crystals, none a known magnet or with a U, 83 quadrupole couplings lay typically 10% from the measured ones, but small ones can be far off, and in four salts with nearly degenerate d orbitals Fe's Mössbauer splittings were mostly 1.6 to 3 times too large."}, "notes": ["The gradients are for atoms at rest. Vzz is the tensor's principal value of largest size. A coupling is the size of eQVzz/h, for the isotope's tabulated quadrupole moment Q (Stone, IAEA, INDC(NDS)-0833, 2021, and for Bi arXiv:2503.19488). A site's number counts its element's sites in the structure's order. The gradients are calculated with harder PAW data than usual, which can change the gradients at elements other than Bi by about a tenth.", "Spin–orbit coupling is left out, which can move the gradients at and beside Bi. In our tests it moved some heavy elements' by next to nothing, and Bi's in Bi₂Se₃ by over half.", "The gradients are those of the magnetic state, whose order, uneven filling of the orbitals or slight distortion can give a site a gradient or an asymmetry that the structure's symmetry forbids. Where it makes a site's atoms differ, the largest is given. An NQR line leaves out the hyperfine field of that order, which would split it.", "The remaining notes are on the crystal's structure and ground state.", "Without a U, r²SCAN can turn an insulating oxide or halide with moments into a metal.", "r²SCAN can give a metal moments that are too large, or that the real one lacks, and can choose the wrong order."], "caution": "Some of these results are doubtful; see the notes after them.", "structure": {"cell": {"a": 5.295, "b": 6.393, "c": 6.637, "alpha": 100.73, "beta": 112.01, "gamma": 91.09}, "sites": [["Bi", "1a", 0, 0, 0], ["Bi", "2i", 0.2912, 0.6856, 0.5717], ["Mg", "1c", 0, 0.5, 0], ["Zn", "2i", 0.3809, 0.2423, 0.8349], ["O", "2i", 0.1342, 0.4554, 0.71], ["O", "2i", 0.1677, 0.9511, 0.7309], ["O", "2i", 0.2666, 0.7705, 0.1733], ["O", "2i", 0.3004, 0.2943, 0.1138]], "relaxed_in": "r²SCAN", "starting_structure": "a calculated one from the Materials Project"}, "values": {"sites": {"Bi1": {"Vzz_1e21_V_per_m2": 19.2, "asymmetry": 0.8, "Vzz_axis": "at 81° to its shortest bond (to O)", "isotope": "209Bi", "quadrupole_coupling_size_MHz": 196, "highest_NQR_line_MHz": 30.9}, "Bi2": {"Vzz_1e21_V_per_m2": -42.8, "asymmetry": 0.59, "Vzz_axis": "at 34° to its shortest bond (to O)", "isotope": "209Bi", "quadrupole_coupling_size_MHz": 437, "highest_NQR_line_MHz": 70.7}, "Mg": {"Vzz_1e21_V_per_m2": 2.23, "asymmetry": 0.42, "isotope": "25Mg", "quadrupole_coupling_size_MHz": 10.7, "highest_NQR_line_MHz": 3.11}, "Zn": {"Vzz_1e21_V_per_m2": -7.42, "asymmetry": 0.7, "isotope": "67Zn", "quadrupole_coupling_size_MHz": 21.9, "highest_NQR_line_MHz": 6.09}, "O1": {"Vzz_1e21_V_per_m2": -3.88, "asymmetry": 0.92, "isotope": "17O", "quadrupole_coupling_size_MHz": 2.4, "highest_NQR_line_MHz": 0.644}, "O2": {"Vzz_1e21_V_per_m2": -8.66, "asymmetry": 0.9, "isotope": "17O", "quadrupole_coupling_size_MHz": 5.36, "highest_NQR_line_MHz": 1.44}, "O3": {"Vzz_1e21_V_per_m2": 6.37, "asymmetry": 0.78, "isotope": "17O", "quadrupole_coupling_size_MHz": 3.94, "highest_NQR_line_MHz": 1.08}, "O4": {"Vzz_1e21_V_per_m2": 4.39, "asymmetry": 0.69, "isotope": "17O", "quadrupole_coupling_size_MHz": 2.71, "highest_NQR_line_MHz": 0.756}}}, "ground_state": {"method": "r²SCAN", "program": "dft", "energy_above_hull_meV_per_atom": 78, "magnetic_order": "ferromagnetic", "kind_of_order_is_decided_in_this_method": false}, "notes_on_the_results": {"notes": ["By Löwdin's projections, Bi1's p orbital along the axis of Vzz holds 0.54 electrons, and the two across it 0.57 each on average; Bi2's p orbital along the axis of Vzz holds 0.67 electrons, and the two across it 0.54 each on average. These counts move charge from anions to cations, so they compare only between sites with like neighbours, and to about 0.03 electron. In our tests an imbalance of under 0.2 electron followed the gradient poorly.", "At Mg, Zn, O1, O2, O3 and O4, a coarser mesh of k-points may change the gradient by up to a quarter, or by 0.04 × 10²¹ V/m² where it is small.", "Where the asymmetry is near 1, Vzz's sign and axis say little.", "The remaining notes are on the crystal's structure and ground state.", "The magnetic order is undecided, since no order with opposed spins was tried.", "The ground state's Fermi level lies about 0.7 eV above a gap of about 0.3 eV, with 1 electron between them for every 14 atoms, and about 0.7 eV below a gap of about 1.3 eV, with 1 hole between them for every 14 atoms.", "By the formula's charges, its Bi has a partly filled s shell, so in the real crystal those ions may split into two valences, and have no moments. In our tests the lowest forms of BaBiO₃, SrBiO₃ and BiO₂ had two Bi sites and no moments."]}, "run_times": {"this_property": ["r²SCAN single point with electric field gradients, 2 runs (14 atoms, spin-polarised, 800 eV cutoff): 2.9 min (448 k-points) and 43 min (1,080 k-points) on 16 vCPUs (AMD EPYC).", "r²SCAN single point (14 atoms, 448 k-points, spin-polarised): 96 s on 16 vCPUs (AMD EPYC).", "Together these used 13 vCPU-hours."]}}